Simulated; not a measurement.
{"formula": "Y4RhBr5", "space_group": "C2/m", "property": "plasma frequency and Fermi velocity", "method": {"name": "r²SCAN+rVV10", "program": "The DFT code and BoltzTraP2 26.3.1", "known_error": "In our tests on 28 metals, its plasma frequencies missed the measured ones by 13% in the median and were mostly too high, most of all in the magnets Fe and FeSn, at 1.7 and 2.6 times the measured."}, "notes": ["BoltzTraP2 interpolated the bands from 1406 irreducible k-points. The sums over the Fermi surface are at 300 K, without spin–orbit coupling, averaged over magnetic domains. The plasma frequency is Drude's, unscreened. All electrons are taken to have one mean free path λ, which isn't calculated. Correlations that make electrons heavier are left out.", "These are the figures of the magnetic order that is given, and can change much with that order.", "The remaining notes are on the crystal's structure and ground state.", "Without a U, r²SCAN+rVV10 can turn an insulating oxide or halide with moments into a metal.", "r²SCAN+rVV10 can give a metal moments that are too large, or that the real one lacks, and can choose the wrong order."], "caution": "Some of these results are doubtful; see the notes after them.", "structure": {"cell": {"a": 18.239, "b": 3.959, "c": 8.377, "beta": 104}, "sites": [["Y", "4i", 0.1501, 0, 0.0839], ["Y", "4i", 0.4976, 0, 0.78], ["Rh", "2a", 0, 0, 0], ["Br", "2c", 0, 0, 0.5], ["Br", "4i", 0.3233, 0, 0.1617], ["Br", "4i", 0.3273, 0, 0.6554]], "relaxed_in": "r²SCAN+rVV10", "starting_structure": "a calculated one from the Alexandria database"}, "values": {"plasma_frequency_eV": 0.7, "rms_fermi_velocity_1e5_m_per_s": 1.99, "resistivity_times_mean_free_path_1e-16_ohm_m2": 216, "lowest_plasma_frequency_eV": 0.28, "highest_plasma_frequency_eV": 1.01, "resistivity_times_mean_free_path_along_best_axis_1e-16_ohm_m2": 113, "resistivity_times_mean_free_path_along_worst_axis_1e-16_ohm_m2": 895, "spin_polarisation_of_current_percent": 32}, "ground_state": {"method": "r²SCAN+rVV10", "program": "dft", "energy_above_hull_meV_per_atom": 15, "magnetic_order": "ferrimagnetic", "kind_of_order_is_decided_in_this_method": false}, "notes_on_the_results": {"notes": ["The plasma frequency is 1.01 eV along b, 0.61 at 6° from a and 0.28 at 6° from the normal to the ab plane, with a root mean square of 0.70.", "The resistivity times λ is 113 × 10⁻¹⁶ Ω m² along b, 256 at 6° from a and 895 at 6° from the normal to the ab plane, with a harmonic mean of 216.", "The mean plasma frequency is 0.57 eV for the majority spin and 0.41 eV for the minority spin, which add in squares. In these sums the two spins have 0.09 and 0.05 states per eV and atom, with root-mean-square velocities of 2.06 and 1.87 × 10⁵ m/s. With one relaxation time, the current's spin polarisation is 32%, in favour of the majority spin.", "In this method it has few carriers, whose number rests on a slight overlap of the bands, so these figures are only rough.", "The remaining notes are on the crystal's structure and ground state.", "Each spin is spread over several atoms or lies between them. The spin density's absolute value adds up to 1.22 μB per formula unit, and the moments within atomic spheres, without their signs, to 0.21. The state that counts as parallel spins has a net moment of 1.01 μB per formula unit.", "In its magnetic order, a distortion shifts atoms by up to 0.01 Å, which is averaged out in the structure that is given.", "Another opposed order of its spins, which wasn't relaxed, may lie as low, and would have somewhat different moments and bands."]}, "run_times": {"this_property": ["r²SCAN+rVV10 single point with band energies, 8 runs (20 atoms, 200 k-points, spin-polarised): from 3.2 min (bands at 74 k-points) to 17 min (bands at 703 k-points) on 16 vCPUs (Intel Xeon), summing to 61 min.", "BoltzTraP2, band interpolation and Boltzmann transport, 4 runs (20 atoms, 13 bands): from 3 s (74 irreducible k-points) to 11 s (1,406 irreducible k-points) on 16 vCPUs (AMD EPYC), summing to 24 s.", "Together these used 16 vCPU-hours."]}}